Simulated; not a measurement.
{"formula": "YAgAs2", "space_group": "I4/mmm", "property": "Bader charges", "method": {"name": "r²SCAN, with Bader's analysis of the density", "program": "our DFT code", "known_error": "In our tests on over 100 crystals, our DFT code's and VASP's mean charges of an element differed by 0.01 e in the median, and by about 0.3 e at most, in perchlorates, where our DFT code's match a calculation with all the electrons."}, "notes": ["Sites are numbered by element in the order of the structure's list, and are given only where an element's atoms differ by 0.05 e or more.", "A Bader charge is not an oxidation state: in a salt it's usually smaller, and in an alloy it also counts how the atoms share the space.", "Our own script averages the atoms' charges, and gives any maximum of the density on a bond between two like atoms of a non-metal or metalloid to those atoms.", "Electrons between the atoms, as in an electride, count as an atom's unless the density has a maximum there."], "caution": "The crystal's structure or ground state is in some doubt; see the notes after the results.", "values": {"mean_charges_e": {"Y": 1.79, "Ag": 0.02, "As": -0.9}, "charges_of_unlike_sites_e": {"As1": -0.65, "As2": -1.15}, "mean_basin_volumes_Å3": {"Y": 15.3, "Ag": 17.8, "As": 24.6}}, "structure": {"cell": {"a": 3.948, "c": 21.104}, "sites": [["Y", "4e", 0, 0, 0.1121], ["Ag", "4d", 0, 0.5, 0.25], ["As", "4c", 0, 0.5, 0], ["As", "4e", 0, 0, 0.3422]], "relaxed_in": "r²SCAN", "starting_structure": "a calculated one from the Alexandria database"}, "ground_state": {"method": "r²SCAN", "program": "our DFT code", "energy_above_hull_meV_per_atom": 65, "magnetic_order": "none"}, "notes_on_the_results": {"notes": ["The remaining notes are on the crystal's structure and ground state.", "Another structure of this formula, one built by analogy with a form of SmAgAs₂, in space group Pnma, lies 21 meV per atom below the crystal."]}, "run_times": {"this_property": ["Our DFT code, r²SCAN single point with Bader charges (8 atoms, 675 k-points): 27 s on 4 vCPUs (Intel Xeon)."]}}